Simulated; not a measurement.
{"formula": "La2PaPuN6", "space_group": "P2_1/c", "property": "magnetic ordering temperature, exchange couplings and magnons", "method": {"name": "r²SCAN fit to collinear orders' energies, with a classical Monte Carlo", "program": "The DFT code and UppASD 6.0.2", "known_error": "Our tests had too few crystals with such spins to give its error."}, "notes": ["The couplings are from the energies of collinear orders, with the relaxed crystal held. 17 runs were made, in cells of up to 40 atoms. The k-meshes have 16 to 36 points.", "The Curie–Weiss temperature is much rougher than an ordering temperature, and can have the wrong sign where couplings compete.", "With the same couplings, quantum spins S would have mean-field and Curie–Weiss temperatures (S + 1)/S times as large as these classical ones.", "The remaining notes are on the crystal's structure and ground state.", "Few compounds of Pa have been made, so a missing competing phase is likelier than usual.", "A partly filled 5f shell has several states in r²SCAN, and a calculation can end in one that is up to 0.1 eV per atom above the lowest, with another gap and another ranking of the magnetic orders.", "r²SCAN puts the filled 5f levels of plutonium too high and the empty ones too low, so the real gap may be much wider than r²SCAN's.", "The ground state's band edges weren't searched for again with spin–orbit coupling, so its gap with that may be too wide. The ground state's two gaps alone don't show whether spin–orbit coupling has inverted the bands.", "With spin–orbit coupling a gap in r²SCAN is usually too narrow, unless the bands are inverted, so it needn't be nearer the real one than the gap without.", "r²SCAN can choose the wrong magnetic order, or give one to a crystal that really has none."], "caution": "The crystal's structure or ground state is in some doubt; see the notes after the results.", "values": {"neel_temperature_K": null}, "structure": {"cell": {"a": 5.958, "b": 6.012, "c": 10.33, "beta": 124.89}, "sites": [["La", "4e", 0.2585, 0.0359, 0.7505], ["Pa", "2a", 0, 0, 0], ["Pu", "2d", 0.5, 0, 0.5], ["N", "4e", 0.1651, 0.0261, 0.2589], ["N", "4e", 0.276, 0.696, 0.0471], ["N", "4e", 0.3444, 0.2136, 0.0518]], "relaxed_in": "r²SCAN", "starting_structure": "a calculated one from the Alexandria database"}, "ground_state": {"method": "r²SCAN", "program": "dft", "energy_above_hull_meV_per_atom": 41, "magnetic_order": "antiferromagnetic"}, "notes_on_the_results": {"notes": ["Because of the f moments of Pu, none of the figures below is given as a value.", "They are fitted to E = −Σ J e·e over pairs of unit vectors, so a positive J favours parallel spins. There are 6 couplings, out to 8.5 Å, which take in those of longer bonds. The fit has no separate term for one bond within that reach, at 8.46 Å, so its coupling is either missing or taken in by others. The fit misses the energies by 0.02 meV per spin, where those energies span 4.6 meV per spin. The spins are Pu 1.0 μB, as their shares of the net moment when all are parallel. Spin–orbit coupling is left out, and the functional describes the f moments of Pu badly, so what follows may be far from the truth.", "The chief couplings in meV, each with the first atom's number of such neighbours and how their spins lie: Pu–Pu −0.09 (2 at 5.96 Å, opposed), −0.08 (4 at 5.98 Å, opposed), −0.03 (4 at 6.00 Å, parallel), +0.03 (2 at 6.00 Å, parallel), −1.35 (2 at 8.47 Å, opposed), −0.71 (2 at 8.47 Å, opposed).", "All of one atom's couplings add up to: Pu +4.57 meV. In such a sum each counts as positive where it favours this order. In the model, parallel spins lie 4.6 meV per spin above this order, with the structure held.", "In the model this order is stable against every small turn, so no spiral, canting or other order lies lower.", "In a classical Monte Carlo (UppASD) it orders at 12 K, against 18 K in mean field. The order's stiffness depends on distant couplings, which stand in for all longer ones, so the Monte Carlo's figure is rough. The Curie–Weiss temperature is −18 K for these classical spins.", "Magnons, by UppASD's linear spin-wave theory without anisotropy: their band is 9.3 meV wide, and long waves travel at 6.9 km/s. But the long waves depend too much on distant couplings for that to be given as a value.", "The remaining notes are on the crystal's structure and ground state.", "The ground state's moments on plutonium are the spins alone, without the orbital moments that spin–orbit coupling brings. The real moments on plutonium, and their order, may be quite different, or they may vanish."]}, "run_times": {"this_property": ["r²SCAN single point, 16 runs (spin-polarised): from 29 s to 2.6 min (both of those: 40 atoms, 18 k-points) on 16 vCPUs, summing to 20 min.", "r²SCAN single point (20 atoms, 36 k-points, spin-polarised): 96 s on 4 vCPUs (Intel Xeon).", "UppASD, classical Heisenberg Monte Carlo temperature scan with the model's ground state and spin waves (4 spins and 32 couplings per cell, supercells of some thousands of spins): 22 s on 16 vCPUs (AMD EPYC).", "Together these used 5.6 vCPU-hours."]}}